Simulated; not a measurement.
{"formula": "Ga3AlP4", "space_group": "P-43m", "property": "point defect", "of": {"defect": "P vacancy"}, "method": {"name": "DD-RSH-CAM supercell at one k-point, with the atoms relaxed from where r²SCAN left them after a search in PBEsol, and corrected for its size, with r²SCAN's changes of energy in a larger supercell of 96 atoms", "program": "VASP 6.6.1, with our DFT code for the band gap and the permittivities, and pydefect 0.10.1 for the correction", "known_error": "Seven anion vacancies' levels were 0.2 eV from measured ones on average; those tests had no larger supercell and no relaxation in the hybrid."}, "notes": ["Only the nearest neighbours are listed, so longer bonds may be left out.", "The remaining notes are on the crystal's structure and ground state.", "The gap in r²SCAN is typically 20 to 30% too narrow, by our tests."], "caution": "Some of these results are doubtful; see the notes after them.", "structure": {"cell": {"a": 5.46}, "sites": [["Ga", "3c", 0, 0.5, 0.5], ["Al", "1a", 0, 0, 0], ["P", "4e", 0.25, 0.25, 0.25]], "relaxed_in": "r²SCAN", "starting_structure": "an ordered model of a disordered alloy, made by putting other elements into a structure from the Materials Project or the Crystallography Open Database and relaxing it with the learned potential PET-OMat"}, "values": {"host_band_gap_eV": 2.38, "stable_charges": [3, 1, -1, -3], "further_charges_may_be_stable": true, "transition_levels": [{"charges": "+3/+1", "above_valence_band_eV": 0.3, "below_conduction_band_eV": 2.08}, {"charges": "+1/-1", "above_valence_band_eV": 1.33, "below_conduction_band_eV": 1.05}, {"charges": "-1/-3", "above_valence_band_eV": 2.24, "below_conduction_band_eV": 0.14}]}, "ground_state": {"method": "r²SCAN", "program": "our DFT code", "energy_above_hull_meV_per_atom": 3, "magnetic_order": "none"}, "notes_on_the_results": {"notes": ["Charges from +3 to −3 were calculated, in a supercell of 48 atoms whose images lie 9.5 Å apart. There, at one mean-value k-point, away from Γ, VASP relaxed 19 defect structures with PBEsol, and then, with r²SCAN, the best at each charge that the defect held. A relaxation stops, often at its first step in the second functional, once it is predicted to gain under 4 meV more in the first or 8 meV in the second, and that gain is counted. One that runs out of steps may have up to 50 meV left. The size correction (after Kumagai and Oba) uses a static permittivity of 10.9.", "VASP then relaxed the perfect cell and seven of the defect's structures in DD-RSH-CAM, on the same lattice. The perfect cell's atoms moved by up to 0.01 Å, which gained 0.01 eV, and the defect's structures were given the same moves beforehand. The valence-band top is the perfect cell's highest level, moved by r²SCAN's step from its k-point to the true top, and the gap of 2.4 eV is DD-RSH-CAM's by our DFT code. DD-RSH-CAM's share of exact exchange falls from 100% at short range to 11% at long range, which is the inverse of the crystal's electronic permittivity, and is half way between at 0.4 Å.", "With r²SCAN, VASP also relaxed the states that are stable or nearly so in a larger supercell, of 96 atoms whose images lie 13.4 Å apart, and corrected them likewise. That changed their energies by −0.03 eV at +3, −0.09 eV at +2, −0.12 eV at +1, −0.12 eV at 0, +0.02 eV at −1, −0.06 eV at −2 and −0.11 eV at −3. DD-RSH-CAM wasn't run in that cell, and its energies at those charges are given the same changes.", "As the Fermi level rises through the gap, the defect's charge goes from +3 to +1, then −1, then −3. (+3/+1) lies 0.30 eV above the valence-band top and 2.08 eV below the conduction-band bottom. It takes more than one electron at once, but there the charge +2 lies 0.07 eV higher, so near that a negative U isn't shown. (+1/−1) lies 1.33 eV above the valence-band top and 1.05 eV below the conduction-band bottom. It takes more than one electron at once, but there the charge 0 lies 0.01 eV higher, so near that a negative U isn't shown. (−1/−3) lies 2.24 eV above the valence-band top and 0.14 eV below the conduction-band bottom. It takes more than one electron at once, but there the charge −2 lies 0.05 eV higher, so near that a negative U isn't shown.", "Counting from the valence-band top, the study from r²SCAN's energies, in HSE06's gap of 2.3 eV, has (+3/+1) at 0.24 eV; (+1/0) at 1.21 eV; (0/−1) at 1.27 eV; (−1/−3) at 2.01 eV. That puts (+3/+1) 2.06 eV, (+1/0) 1.08 eV, (0/−1) 1.02 eV and (−1/−3) 0.28 eV below HSE06's conduction-band bottom.", "At a charge of +3, its nearest Al (at first 2.35 Å away) moves about 0.5 Å outwards, and its 3 nearest Ga (at first 2.37 Å away) move about 0.5 Å outwards. At a charge of +1, its nearest Al (at first 2.35 Å away) moves about 0.2 Å inwards, and its 3 nearest Ga (at first 2.37 Å away) move by up to 0.3 Å outwards and 0.2 Å inwards. At a charge of −1, its nearest Al (at first 2.35 Å away) moves about 0.3 Å inwards, and its 3 nearest Ga (at first 2.37 Å away) move about 0.35 Å inwards. At a charge of −3, one Al atom nearby moves 1.1 Å towards the site, and then has 3 Ga at 2.63 to 2.66 Å and 3 P at 2.65 to 2.69 Å.", "The defect's own relaxation in DD-RSH-CAM gained 0.00 eV at +3, 0.00 eV at +2, 0.01 eV at +1, 0.01 eV at 0, 0.01 eV at −1, 0.01 eV at −2 and 0.01 eV at −3.", "The following capture's numbers are only for information, and aren't settled, since one of its two states isn't counted as stable. At a charge of −1 the defect can capture a hole from the valence-band top, which frees 1.32 eV. The atoms then move, by 5.4 amu^½ Å in mass-weighted distance, and give 0.48 eV to phonons, so the emission peaks at 0.84 eV. Of that relaxation, 0.04 eV is the correction for the cell's size, mostly for the ions' polarisation beyond it. The motion and its forces are only those within the cell. By the forces that set off that motion, the phonons' mean energy is 23 meV, and so the Huang–Rhys factor is 21. That makes the band 0.25 eV wide at half its height in the cold, and 0.38 eV at 300 K. The two states' parabolas cross 0.37 eV up, which is the classical barrier to capture without light. Any error in DD-RSH-CAM's gap passes into these energies. This capture is at the level (0/−1), 1.32 eV above the valence-band top and 1.06 eV below the conduction-band bottom. That isn't among the levels above, since the state at a charge of 0 misses being stable by 0.01 eV where it comes nearest. In that state, with one unpaired electron and 53% of the atoms' spin on three Ga, its nearest Al (at first 2.35 Å away) moves about 0.35 Å inwards, and its 3 nearest Ga (at first 2.37 Å away) move by 0.1 to 0.3 Å inwards.", "That near the valence-band top, and at so high a charge, (+3/+1) may not lie in the gap at all, given the error of the correction for the cell's size. That near the conduction-band bottom, and at so high a charge, (−1/−3) may not lie in the gap at all, given the error of the correction for the cell's size."]}, "run_times": {"this_property": ["Our DFT code, r²SCAN DFPT permittivity and Born charges with their ground state (8 atoms, 5×5×5 k-mesh, 5×5×5 k-mesh for the density and further k-points of its own for the field's response): 25 s on 4 vCPUs (AMD EPYC).", "Our DFT code, RPA@r²SCAN dielectric matrix at one q-point with its ground state (8 atoms, 4 k-points, 679 empty bands, 150 eV screening cutoff): 6 s on 16 vCPUs (AMD EPYC).", "Our DFT code, DD-RSH-CAM single point (8 atoms, 54 k-points): 14 s on 16 vCPUs (AMD EPYC).", "Our DFT code, DD-RSH-CAM's screened stand-in single point with band energies (8 atoms, 54 k-points, bands at 2 k-points): 16 s on 16 vCPUs (AMD EPYC).", "Our DFT code, r²SCAN single point (8 atoms, 54 k-points): 4 s on 4 vCPUs (AMD EPYC).", "Our DFT code, HSE06 single point with band energies (8 atoms, 54 k-points, bands at 2 k-points): 17 s on 16 vCPUs (AMD EPYC).", "Our DFT code, r²SCAN single point with band energies (8 atoms, 108 k-points, bands at 4 k-points): 5 s on 4 vCPUs (AMD EPYC).", "Our DFT code, r²SCAN DFPT Γ-point phonons, permittivity and Born charges with their ground state (8 atoms, 5×5×5 k-mesh, 5×5×5 k-mesh for the density and further k-points of its own for the field's response): 19 s on 16 vCPUs (AMD EPYC).", "pydefect, finite-size charge corrections, 35 runs: 2 to 3 s each on 4 vCPUs, summing to 77 s.", "Its runs, timed or not, include those on the perfect crystal, and the semilocal search for the defect's structures."]}}